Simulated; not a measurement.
{"formula": "Ca2AgSi3", "space_group": "Fmmm", "property": "electron–phonon coupling and superconductivity", "method": {"name": "Harmonic phonons and their coupling to the electrons by linear response in r²SCAN, without spin–orbit coupling, and then the isotropic Eliashberg equations, with an assumed μ* of 0.13, the conventional value (arXiv:cond-mat/9604124), which we take at the phonons' root mean square energy", "program": "dft", "known_error": "In our tests on 39 superconductors it gave 0.3 to 5.5 times the measured transition temperature, and typically 1.3 times, on 20 its λ was typically 1.5 times the value inferred from experiment, and a few metals that hardly superconduct, or don't, got transitions of up to 12 K."}, "notes": ["The mesh of phonons stands for a supercell 14 Å wide. The electrons' smearing of 0.4 eV, with which the phonons were calculated, can hide a weak charge-density wave. For the sums over the Fermi surface, the phonons and their coupling were interpolated onto a much denser mesh.", "A transition temperature of zero means that none was found down to 0.1 K."], "caution": "Some of these results are doubtful; see the notes after them.", "structure": {"cell": {"a": 8.295, "b": 8.657, "c": 14.351}, "sites": [["Ca", "8f", 0.25, 0.25, 0.25], ["Ca", "8h", 0, 0.2473, 0], ["Ag", "8i", 0, 0, 0.3334], ["Si", "8i", 0, 0, 0.162], ["Si", "16n", 0.2441, 0, 0.081]], "relaxed_in": "r²SCAN", "starting_structure": "a measured one from the Crystallography Open Database"}, "values": {"electron_phonon_coupling_lambda": 0.14, "lambda_by_the_element_that_moves": {"Ca": 0.05, "Ag": 0.02, "Si": 0.07}, "three_lowest_branches_share_of_lambda_percent": 11, "most_strongly_coupled_share_of_the_zone_that_gives_half_of_lambda_percent": 29, "superconducting_temperature_K": 0.0, "superconducting_temperature_at_other_mu_star_K": {"0.10": 0, "0.16": 0}, "superconducting_temperature_anisotropic_K": 0.0, "sommerfeld_coefficient_with_phonon_enhancement_mJ_per_K2_per_mol_of_formula_units": 2.0, "states_of_both_spins_at_fermi_level_per_eV_per_atom": 0.13, "plasma_energy_eV": 1.9, "root_mean_square_fermi_speed_1e6_m_per_s": 0.49, "coupling_weighted_logarithmic_mean_phonon_energy_meV": 20, "coupling_weighted_root_mean_square_phonon_energy_meV": 27, "lambda_times_mean_square_phonon_energy_meV2": 100, "phonon_energy_below_which_half_of_lambda_lies_meV": 18, "highest_phonon_energy_meV": 60}, "ground_state": {"method": "r²SCAN", "program": "dft", "energy_above_hull_meV_per_atom": 0, "magnetic_order": "none"}, "notes_on_the_results": {"notes": ["With an eighth of the points on the mesh for the Fermi surface, λ comes out 7% higher. That is usually mostly the coarser mesh's own error, and no error bar. The full mesh's density of states is within 3% of the converged one. The phonons' own mesh wasn't refined. The phonons were calculated directly at none of the wavevectors that would double the primitive cell, so an instability there could be missed."]}, "run_times": {"this_property": ["r²SCAN single point (12 atoms, 36 k-points): 9 s on 4 vCPUs (Intel Xeon Platinum 8488C).", "r²SCAN single point (12 atoms, 360 k-points): 8 s on 16 vCPUs (AMD EPYC).", "r²SCAN relaxation (12 atoms, 147 k-points, 3 steps): 5 s on 16 vCPUs (AMD EPYC).", "r²SCAN DFPT electron–phonon coupling with its ground state, Boltzmann resistivity and Eliashberg equations (12 atoms, 72 k-points, 9-point q-mesh, 1,944-point fine k- and q-mesh): 45 min on 60 vCPUs (AMD EPYC).", "Together these used 45 vCPU-hours."]}}